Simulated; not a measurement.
{"material": "amorphous SiO₂/largely crystalline HfO₂ with an oxide layer of 75% Gd and 25% Lu", "family": "dipole layers between amorphous silica and largely crystalline hafnia", "design": {"dopant": "Gd", "codopant": "Lu", "share": 25}, "added_cations_1e14_per_cm2": {"Gd": 5.44, "Lu": 1.81}, "method": "Learned potentials made this structure. NEP89 quenched the two films, and PET-MAD relaxed them, and then, with every mass set to 25 u, melted the middle of the stack at 5000 K, held it at 3200 K for 4.5 ps, cooled it to 1400 K in 9 ps and then to 100 K, and relaxed it. r²SCAN in VASP at 420 eV (PAW, Γ point, dipole correction) then relaxed it for up to 12 steps, towards 0.12 eV/Å. Atoms tagged 0 stayed where the potentials put them, and those tagged 2 moved as one body. A threshold shift is the vacuum step of a blank, which is the same stack with a layer of HfO₂, less this stack's. The learned potential is poor for open 4f shells, so it melted Y in place of Gd, and only the DFT relaxation tells the two apart. There Gd is trivalent, with its 4f electrons held in the core, so their levels are left out of the gap. Our DFT code has no PAW file of Eu, Gd or Yb with 4f in the core, so VASP calculated these cells. The undoped ones are our DFT code's.", "check_against_measurements": "This method missed its check: for six elements, differences between mean shifts were 0.32 V off, where 0.25 was allowed and predicting no change gives 0.44. That supports a large change's direction, and not its size. The other quantities are unchecked. Measured with Gd alone, in other stacks: about −0.35 V from a cap of unknown dose, though +0.11 V without the gate's silicon overlayer (Caraveo-Frescas et al., Applied Physics Letters, 2012). No measured shift was compared for Lu.", "limits": "There is no silicon channel, gate metal or fixed charge, and the layer was put at the interface by hand. The potentials have no explicit long-range electrostatics. PET-MAD's energies favour large dipoles more than r²SCAN's do, so it probably exaggerates differences between layers. The slab's free faces can set its gap. The melt's height is fixed by an assumed volume for each oxide, which the added thickness mostly repeats.", "note": "This is one small glass. Its step scatters from glass to glass by 0.6 to 1.2 V, depending on the layer, so only the mean of many is a prediction. A state's shares are of its weight inside VASP's PAW spheres, and another division would give other shares.", "zero_of_the_shifts": "The blank only adds HfO₂ to HfO₂, which should shift nothing, yet its vacuum step lies 0.26 ± 0.05 V from that of the stack with no layer, for an unknown cause. So the zero of these shifts is unsure by about that much, and those from the blank were mostly more negative than the measured ones.", "threshold_shift_of_all_cells_V": {"mean": -0.464, "standard_error": 0.085, "cells": 128, "mean_from_the_stack_with_no_layer": -0.2}, "r2SCAN": {"vacuum_step_hafnia_less_silica_eV": -1.958, "slab_gap_eV": 3.57, "highest_filled_state_shares": {"O": 0.97, "Si": 0.01, "Hf": 0.0, "Gd": 0.0, "Lu": 0.02}, "lowest_empty_state_shares": {"O": 0.15, "Si": 0.0, "Hf": 0.85, "Gd": 0.0, "Lu": 0.0}, "threshold_shift_V": 0.569, "largest_force_left_eV_per_angstrom": 0.602, "dopants": {"Gd": {"effective_coordination_number": 5.15, "oxygen_bond_angstrom": 2.285, "share_of_its_oxygens_on_Si": 0.41, "share_of_its_oxygens_on_Hf": 0.55}, "Lu": {"effective_coordination_number": 4.45, "oxygen_bond_angstrom": 2.125, "share_of_its_oxygens_on_Si": 0.45, "share_of_its_oxygens_on_Hf": 0.36}}, "Si_O_Si_bridges": 42, "oxygens_on_one_Si": 12, "O_O_bonds": 0}, "structure_from_the_learned_potentials": {"cell_angstrom": [10.5, 10.5, 29.0], "elements": "O O O Si O O Si Si O O O O O O Si O O Si Si O O O Si O O Si Si Si Si O O O Si Si O O O O O O O O O Si O Si O O O O O O Si Si Si O Si O Si O Si O O Si O Si Si O O O O O O O Hf O O O Hf O O O Hf O O O O Hf Hf Hf O Hf Hf Hf O Hf Hf O Hf O Hf Hf O O O Hf Hf O O O O O Hf O O O Hf O O O Hf Hf O Hf O Hf Hf O O O O O O O O O Hf O O O O O O O O O O O O O O Gd O Gd O O Lu O Gd Gd Gd Lu O Gd", "tags": "00101011101100111000011000001111010101111000110011001100011111110000110021212221121112122211212111211121221221111212221222212111111222112222121211111111111111111111", "positions_angstrom": [[1.993, 1.491, 8.735], [4.124, 2.274, 7.338], [2.346, 8.582, 12.264], [9.264, 4.665, 5.814], [8.881, 9.88, 10.471], [5.684, 2.677, 5.306], [5.658, 10.447, 9.172], [3.738, 3.556, 11.186], [7.082, 0.927, 9.517], [8.797, 4.752, 7.368], [7.79, 1.978, 14.611], [1.034, 5.718, 9.53], [2.145, 7.383, 7.798], [10.11, 0.345, 8.49], [6.329, 5.018, 10.613], [10.228, 8.836, 12.417], [3.488, 3.458, 9.6], [0.971, 0.713, 7.727], [4.201, 2.12, 5.732], [4.209, 0.537, 5.37], [8.827, 8.846, 5.823], [3.72, 2.175, 12.061], [8.52, 0.173, 9.102], [0.707, 1.694, 6.444], [6.186, 9.282, 5.803], [2.077, 8.446, 6.565], [9.853, 7.606, 6.133], [4.667, 9.713, 6.191], [4.9, 1.045, 11.805], [2.081, 7.268, 14.618], [7.796, 4.815, 11.356], [6.649, 4.619, 9.044], [0.854, 7.152, 8.762], [8.945, 3.704, 11.092], [7.365, 2.613, 7.437], [5.678, 6.422, 10.761], [4.688, 10.034, 7.779], [5.939, 9.055, 9.853], [0.802, 6.497, 12.026], [0.841, 8.221, 10.023], [4.847, 10.162, 12.641], [10.065, 7.369, 7.759], [2.804, 2.816, 5.159], [7.881, 3.848, 8.355], [4.705, 0.824, 10.195], [7.794, 1.624, 13.041], [1.689, 9.894, 7.17], [1.978, 3.761, 7.436], [10.464, 4.16, 11.344], [7.564, 8.367, 12.328], [3.549, 8.567, 5.89], [7.71, 10.076, 7.826], [2.948, 8.356, 13.768], [1.137, 5.212, 11.086], [2.926, 2.761, 8.305], [8.186, 3.61, 5.14], [1.425, 3.113, 6.051], [8.559, 0.135, 13.091], [1.601, 3.572, 16.399], [2.506, 4.826, 16.003], [8.729, 9.376, 12.0], [8.791, 2.501, 12.141], [5.272, 4.011, 11.336], [0.929, 8.071, 11.641], [9.304, 6.249, 5.397], [7.235, 2.443, 5.815], [7.643, 9.903, 6.216], [7.726, 0.898, 5.524], [8.832, 3.236, 9.536], [2.547, 4.592, 11.62], [0.268, 4.088, 5.48], [0.856, 7.983, 5.582], [8.269, 4.885, 23.807], [9.226, 10.085, 18.222], [1.725, 3.132, 23.431], [1.211, 6.595, 17.949], [8.267, 1.385, 23.803], [0.254, 10.133, 22.046], [9.64, 8.382, 22.332], [3.899, 10.153, 18.248], [9.327, 3.258, 18.36], [0.252, 3.134, 22.044], [5.308, 8.437, 18.503], [6.489, 10.087, 18.19], [6.59, 6.783, 18.215], [2.976, 10.14, 21.848], [4.059, 8.334, 20.158], [1.726, 10.133, 23.433], [1.726, 6.631, 23.427], [6.976, 6.632, 23.435], [6.737, 3.074, 17.87], [2.829, 3.129, 19.734], [4.392, 8.385, 22.33], [2.606, 10.188, 19.763], [3.02, 8.385, 23.799], [7.874, 10.12, 19.75], [7.946, 6.682, 19.775], [9.23, 6.584, 18.16], [6.972, 3.132, 23.432], [9.734, 1.528, 16.519], [7.89, 3.116, 19.761], [0.079, 4.934, 18.611], [0.577, 1.384, 23.859], [4.475, 7.735, 13.764], [3.02, 4.882, 23.798], [9.64, 1.383, 22.332], [10.437, 1.345, 18.419], [5.829, 8.386, 23.86], [5.502, 3.132, 22.042], [1.563, 8.392, 19.759], [6.792, 1.418, 19.868], [1.459, 3.196, 18.043], [5.385, 1.374, 18.269], [2.978, 6.634, 21.844], [6.792, 8.404, 20.052], [5.504, 6.634, 22.045], [4.387, 1.382, 22.332], [0.579, 4.886, 23.857], [9.356, 8.343, 20.127], [8.228, 10.133, 21.848], [6.975, 10.133, 23.432], [9.638, 4.883, 22.332], [8.27, 8.383, 23.805], [5.418, 4.838, 18.296], [0.579, 8.38, 23.858], [2.71, 6.622, 19.684], [0.036, 8.393, 18.343], [9.348, 4.97, 20.233], [3.998, 6.516, 18.133], [1.266, 10.244, 17.967], [4.17, 3.144, 18.195], [8.226, 6.633, 21.849], [0.254, 6.632, 22.038], [5.828, 4.883, 23.856], [4.107, 1.4, 20.129], [1.582, 4.893, 19.944], [4.391, 4.883, 22.328], [5.826, 1.382, 23.858], [2.973, 3.128, 21.844], [3.018, 1.384, 23.807], [4.12, 4.883, 20.143], [8.224, 3.136, 21.848], [9.316, 1.36, 20.152], [5.506, 10.134, 22.039], [8.659, 5.62, 15.423], [7.455, 8.983, 15.377], [3.04, 9.699, 14.677], [10.255, 8.421, 16.271], [6.825, 4.853, 19.806], [6.346, 1.627, 12.351], [5.736, 5.3, 16.292], [3.928, 6.427, 15.781], [5.125, 8.205, 16.442], [5.479, 9.774, 14.87], [0.1, 4.301, 16.363], [4.942, 0.935, 16.282], [5.616, 8.214, 11.664], [1.891, 2.211, 15.657], [0.282, 6.409, 15.583], [9.15, 10.2, 15.495], [2.793, 0.433, 16.351], [7.26, 6.966, 16.173], [1.547, 1.446, 19.851], [8.443, 3.403, 16.158]]}, "structure_after_r2SCAN": {"cell_angstrom": [10.5, 10.5, 29.0], "elements": "O O O Si O O Si Si O O O O O O Si O O Si Si O O O Si O O Si Si Si Si O O O Si Si O O O O O O O O O Si O Si O O O O O O Si Si Si O Si O Si O Si O O Si O Si Si O O O O O O O Hf O O O Hf O O O Hf O O O O Hf Hf Hf O Hf Hf Hf O Hf Hf O Hf O Hf Hf O O O Hf Hf O O O O O Hf O O O Hf O O O Hf Hf O Hf O Hf Hf O O O O O O O O O Hf O O O O O O O O O O O O O O Gd O Gd O O Lu O Gd Gd Gd Lu O Gd", "tags": "00101011101100111000011000001111010101111000110011001100011111110000110021212221121112122211212111211121221221111212221222212111111222112222121211111111111111111111", "positions_angstrom": [[1.993, 1.491, 8.735], [4.124, 2.274, 7.338], [2.266, 8.835, 12.104], [9.264, 4.665, 5.814], [8.852, 9.839, 10.433], [5.684, 2.677, 5.306], [5.673, 10.501, 9.125], [3.719, 3.628, 11.161], [7.112, 0.97, 9.492], [8.797, 4.752, 7.368], [7.568, 1.955, 14.527], [1.033, 5.738, 9.555], [2.145, 7.383, 7.798], [10.11, 0.345, 8.49], [6.306, 5.081, 10.568], [10.143, 8.83, 12.412], [3.454, 3.52, 9.583], [0.971, 0.713, 7.727], [4.201, 2.12, 5.732], [4.209, 0.537, 5.37], [8.827, 8.846, 5.823], [3.684, 2.227, 11.996], [8.528, 0.174, 9.084], [0.707, 1.694, 6.444], [6.186, 9.282, 5.803], [2.077, 8.446, 6.565], [9.853, 7.606, 6.133], [4.667, 9.713, 6.191], [4.852, 1.118, 11.666], [1.972, 7.663, 14.481], [7.766, 4.905, 11.327], [6.636, 4.626, 9.022], [0.854, 7.152, 8.762], [8.924, 3.799, 11.1], [7.365, 2.613, 7.437], [5.671, 6.495, 10.703], [4.688, 10.034, 7.779], [5.945, 9.137, 9.863], [0.861, 6.599, 12.049], [0.769, 8.246, 9.983], [4.813, 10.238, 12.493], [10.065, 7.369, 7.759], [2.804, 2.816, 5.159], [7.881, 3.848, 8.355], [4.69, 0.934, 10.061], [7.704, 1.678, 12.941], [1.689, 9.894, 7.17], [1.978, 3.761, 7.436], [10.421, 4.289, 11.419], [7.484, 8.419, 12.352], [3.549, 8.567, 5.89], [7.71, 10.076, 7.826], [2.888, 8.675, 13.604], [1.135, 5.283, 11.119], [2.926, 2.761, 8.305], [8.186, 3.61, 5.14], [1.425, 3.113, 6.051], [8.504, 0.216, 12.97], [1.336, 3.86, 16.104], [2.163, 5.178, 15.711], [8.663, 9.392, 11.966], [8.749, 2.632, 12.192], [5.246, 4.097, 11.326], [0.88, 8.168, 11.594], [9.304, 6.249, 5.397], [7.235, 2.443, 5.815], [7.643, 9.903, 6.216], [7.726, 0.898, 5.524], [8.84, 3.283, 9.559], [2.536, 4.652, 11.638], [0.268, 4.088, 5.48], [0.856, 7.983, 5.582], [8.015, 5.158, 23.524], [9.017, 10.354, 17.928], [1.47, 3.406, 23.148], [0.957, 6.863, 17.809], [8.012, 1.659, 23.52], [-0.001, 10.407, 21.763], [9.385, 8.656, 22.05], [3.687, 10.43, 18.003], [9.106, 3.511, 18.135], [-0.003, 3.408, 21.761], [5.089, 8.714, 18.26], [6.264, 10.367, 17.947], [6.309, 7.03, 18.035], [2.722, 10.413, 21.565], [3.82, 8.59, 19.885], [1.471, 10.406, 23.151], [1.471, 6.905, 23.144], [6.722, 6.906, 23.152], [6.504, 3.315, 17.691], [2.586, 3.406, 19.46], [4.137, 8.658, 22.047], [2.376, 10.456, 19.488], [2.765, 8.658, 23.517], [7.658, 10.387, 19.471], [7.708, 6.948, 19.517], [8.92, 6.844, 17.842], [6.718, 3.406, 23.149], [9.615, 1.854, 16.281], [7.655, 3.364, 19.511], [-0.17, 5.202, 18.332], [0.322, 1.657, 23.577], [4.363, 7.933, 13.592], [2.766, 5.156, 23.515], [9.385, 1.656, 22.049], [10.231, 1.625, 18.178], [5.574, 8.66, 23.577], [5.247, 3.405, 21.759], [1.341, 8.679, 19.504], [6.568, 1.663, 19.651], [1.25, 3.429, 17.737], [5.157, 1.648, 18.083], [2.724, 6.908, 21.561], [6.575, 8.69, 19.793], [5.25, 6.908, 21.762], [4.132, 1.656, 22.049], [0.324, 5.159, 23.574], [9.128, 8.602, 19.847], [7.973, 10.407, 21.566], [6.72, 10.407, 23.149], [9.383, 5.157, 22.05], [8.015, 8.656, 23.522], [5.202, 5.1, 18.092], [0.324, 8.654, 23.575], [2.463, 6.877, 19.407], [-0.164, 8.652, 18.093], [9.128, 5.274, 19.957], [3.747, 6.737, 17.867], [1.046, 10.516, 17.716], [3.94, 3.412, 17.955], [7.972, 6.907, 21.566], [-0.0, 6.906, 21.755], [5.573, 5.156, 23.574], [3.869, 1.672, 19.878], [1.346, 5.119, 19.652], [4.136, 5.156, 22.045], [5.571, 1.656, 23.575], [2.718, 3.402, 21.562], [2.764, 1.658, 23.525], [3.878, 5.157, 19.894], [7.969, 3.41, 21.565], [9.083, 1.613, 19.891], [5.252, 10.408, 21.756], [8.433, 5.835, 15.111], [7.361, 9.151, 15.291], [3.012, 10.039, 14.462], [10.122, 8.599, 16.044], [6.609, 5.106, 19.578], [6.302, 1.697, 12.189], [5.635, 5.498, 16.119], [3.812, 6.617, 15.504], [4.944, 8.456, 16.232], [5.44, 10.096, 14.768], [-0.171, 4.571, 16.138], [4.765, 1.273, 16.098], [5.564, 8.27, 11.624], [1.659, 2.567, 15.264], [0.116, 6.629, 15.169], [9.05, 10.426, 15.364], [2.606, 0.829, 16.072], [7.175, 7.16, 16.038], [1.324, 1.726, 19.585], [8.127, 3.659, 15.942]]}, "run_times": ["melt and quench of 2 cells with the learned potential PET-MAD, 64 runs (164 atoms): 1,991 to 5,593 s each on 4 vCPUs (AMD EPYC, Intel Xeon).", "r²SCAN relaxation in VASP, 128 runs (164 atoms): 2,190 to 6,919 s each on 16 vCPUs (AMD EPYC, Intel Xeon).", "a step, with no result as it stopped with an error, 8 runs: 3,705 to 4,633 s each on 16 vCPUs (AMD EPYC, Intel Xeon)."]}